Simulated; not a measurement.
{"title": "an adsorbed Ru atom taking O from the terrace, and leaving as RuO, on Ru(0001) with 1 O on the cell's terrace", "sort": "a metal adatom's uptake of a ligand, and its desorption", "process": "chemical etching, by neutral molecules or atoms in a vacuum, with no ions, light or solvent", "equation": "*Ru + *O → RuO(g)", "notation": "A star marks an atom or group that is bound to the metal, and (g) one molecule in the gas. The adatom is written with every ligand that touches it, whether or not that also touches the terrace.", "surface": "Ru(0001), with one Ru adatom as *Ru, and 1 further O on the terrace in each cell (1.0 per nm²). A learned potential relaxed 240 arrangements, and DFT 3 of the lowest that have just those ligands on the adatom, a further O near it and a whole terrace. The lowest that kept those ligands and the terrace in DFT began the search for paths. But the energies count from a form that r²SCAN+rVV10 puts about 0.43 eV lower. It came from a later check, which compared the minima that DFT had already met with any new ones that a learned potential proposed and DFT relaxed, with the further O at any distance. Another may be lower still.", "series": [{"series": "A metal's adatom takes a ligand from the terrace and desorbs (the element that it takes: O; the atoms of that element that it already has: 0; its other ligands, which are O atoms: 0; the atoms of that element on the cell's terrace: 1)", "what_changes": "the metal and its face", "here": "Ru on Ru(0001)"}, {"series": "A metal's adatom takes a ligand from the terrace and desorbs (the metal and its face: Ru on Ru(0001); the atoms of that element that it already has: 0; its other ligands, which are O atoms: 0; the atoms of that element on the cell's terrace: 1)", "what_changes": "the element that it takes", "here": "O"}, {"series": "A metal's adatom takes a ligand from the terrace and desorbs (the metal and its face: Ru on Ru(0001); the element that it takes: O; its other ligands, which are O atoms: 0; the atoms of that element on the cell's terrace: 1)", "what_changes": "the atoms of that element that it already has", "here": 0}], "method": {"slab": "The slab was cut from the bulk crystal, with 4 atomic layers. The lowest 2 are held at the bulk's places. For this record DFT relaxed all but the 32 held atoms of the slab's 66 (Ru₆₅O), in a periodic cell of 10.79 by 10.79 Å at 120° (1.01 nm²) that is 20 Å high.", "dft": "Plane-wave PAW DFT, with a cutoff of 540 eV (around which the plane waves fade out), a 3×3 mesh of k-points shifted from Γ by 0.5 and 0.5 of a step, Gaussian smearing of 0.2 eV and a dipole correction. Each gas is one molecule in a box, at the same cutoff. Structures were converged on r²SCAN+rVV10's own forces, to 0.03 eV/Å unless a doubt says otherwise, by our optimiser, in which a learned potential only chooses the next point. Each energy is then a single point with a search for lower electronic states, magnetic ones included. The values in rev-vdW-DF2 and RPBE are such single points on r²SCAN+rVV10's structures, and not those methods' own minima or saddles. RPBE has no dispersion term, so can put a state that dispersion binds, as it does a large adsorbed molecule, far too high.", "search": "Paths were searched with the potential PET-MAD (PET-MAD-S 1.6, learned from r²SCAN without spin), with D3(BJ) added. From 2 choices of reacting atoms it relaxed 95 poses with the bonds half made, tried to climb from 1 of them to saddles, and drove the bonds from 10 other starts, and found 11 paths, repeats included. The choices were of these sorts: with O pulled along the terrace; with O pulled off the terrace. 3 of the lowest paths were then tried in DFT. The record gives the lowest, preferring those without side reactions. Each saddle has a negative curvature in DFT, and was followed down on both sides. A lower path, or another reaction altogether, may exist. Beside those counts, a second search from 21 new starts, with another learned potential, offered DFT one further path. The path leaves out a move of over 1 Å on the terrace. So a learned potential tried 195 hops, turns and uptakes, in search of a whole route, with any minima that the terrace's symmetry or an exchange of like atoms relates taken as one. DFT sized 1 route, by a few steps of relaxation at new minima, and across the proposed modes of new saddles.", "zero_point_terms": "They are harmonic, from the vibrations of 7 atoms at and around the reacting bonds, with all the others held.", "warnings": "The optimiser's points go through the program's interface for dynamics, which can warn of a trajectory's energy whenever the search jumps to an unrelated structure. A real change of electronic state at a given structure shows against its single point, and is then listed as a doubt."}, "known_errors": ["This sort of step hasn't been checked against measurements. In a related check of 14 measured bonds of H, O, Cl and I atoms to metals, r²SCAN+rVV10 overbound by a mean 12% (28% in the four with a halogen), where RPBE erred by 5%.", "In 25 such steps whose site and path were searched again, from other seeds and harder, the barrier moved by a mean 0.09 eV (16%). It fell by 0.1 to 0.2 eV in four, and rose by 0.1 to 0.5 eV in six. ", "Energies are electronic ones, extrapolated to no smearing, with no zero-point, thermal or entropy terms and no spin–orbit coupling. They hold for this slab and coverage, and the slab's size wasn't varied for this case.", "The adatom stands for one that a step edge, an ion or earlier etching has supplied, and the cost of making it isn't included. Real metals often etch through a thicker reacted layer, or as dimers and trimers, which weren't calculated."], "doubts": ["The leaving molecule has an open shell, for which semilocal DFT without spin–orbit coupling is less sure. That bears only on the energies to the gas.", "Some of these results are doubtful; see the notes after them."], "reacting_bonds": {"mechanism_searched": "The adatom binds one more O, which may also stay bound to the terrace. The path ends at the adsorbed RuO, if that has a minimum, and the desorption is then given only as an energy.", "bonds_to_form": ["Ru65–O66"], "bonds_free_to_break_or_stay": ["Ru56–O66", "Ru57–O66"]}, "outcome": "One saddle was found on the path. The step's largest rise is from the surface before the step to the products apart. The barrier counts from before a move of 2.4 Å to the path's start, whose own saddle wasn't located. At the path's end the new ligand is on 2 terrace atoms.", "values": [{"quantity": "barrier", "definition": "The energy of the saddle less that of the surface before the step. The path itself starts 0.42 eV above the latter, and no saddle between those two was converged.", "eV": {"r²SCAN+rVV10": 0.85, "rev-vdW-DF2": 0.81, "RPBE": 0.76}, "agreement": "The slab's 2 methods with dispersion span 0.04 eV, or 5% of r²SCAN+rVV10's value.", "zero_point_term_to_add_eV": {"r²SCAN+rVV10": -0.04}}, {"quantity": "reverse barrier", "definition": "The energy of the saddle less that of the path's end.", "eV": {"r²SCAN+rVV10": 0.11, "rev-vdW-DF2": 0.13, "RPBE": 0.11}, "agreement": "The slab's 2 methods with dispersion span 0.02 eV, or 18% of r²SCAN+rVV10's value.", "zero_point_term_to_add_eV": {"r²SCAN+rVV10": -0.02}}, {"quantity": "largest rise", "definition": "Each method's own largest rise from one state to a later one, between the reactants and the products, among the states that it calculated. In r²SCAN+rVV10 it's from the surface before the step to the products apart.", "eV": {"r²SCAN+rVV10": 5.89, "rev-vdW-DF2": 6.06, "RPBE": 4.7}, "agreement": "The slab's 2 methods with dispersion span 0.17 eV, or 3% of r²SCAN+rVV10's value.", "zero_point_term_to_add_eV": {"r²SCAN+rVV10": -0.06}}, {"quantity": "reaction energy", "definition": "The energy of the products apart less that of the surface before the step. It's negative where the step releases energy. The surface after was relaxed from this path's end, and may not be in its lowest form.", "eV": {"r²SCAN+rVV10": 5.89, "rev-vdW-DF2": 6.06, "RPBE": 4.7}, "agreement": "The slab's 2 methods with dispersion agree on the sign, and span 0.17 eV, or 3% of r²SCAN+rVV10's value. RPBE, without dispersion, has the same sign as r²SCAN+rVV10.", "zero_point_term_to_add_eV": {"r²SCAN+rVV10": -0.06}}, {"quantity": "reaction energy before anything leaves", "definition": "The energy of the path's end less that of the surface before the step. The path's end may not be the adsorbed product's lowest form.", "eV": {"r²SCAN+rVV10": 0.74, "rev-vdW-DF2": 0.68, "RPBE": 0.65}, "agreement": "The slab's 2 methods with dispersion agree on the sign, and span 0.06 eV, or 8% of r²SCAN+rVV10's value. RPBE, without dispersion, has the same sign as r²SCAN+rVV10.", "zero_point_term_to_add_eV": {"r²SCAN+rVV10": -0.02}}, {"quantity": "desorption energy of what leaves", "definition": "The energy of the products apart less that of the path's end. It includes the surface's relaxation afterwards, and no barrier to it was searched for. The path's end may not be the adsorbed product's lowest form.", "eV": {"r²SCAN+rVV10": 5.15, "rev-vdW-DF2": 5.39, "RPBE": 4.05}, "agreement": "The slab's 2 methods with dispersion agree on the sign, and span 0.24 eV, or 5% of r²SCAN+rVV10's value. RPBE, without dispersion, has the same sign as r²SCAN+rVV10.", "zero_point_term_to_add_eV": {"r²SCAN+rVV10": -0.05}}, {"quantity": "reaction energy to the lowest adsorbed product found", "definition": "The energy of the lowest adsorbed product of a separate search, to which no path was calculated, less that of the surface before the step. In it the adatom is on 3 terrace atoms, and has O at 1.68 Å (clear of the terrace).", "eV": {"r²SCAN+rVV10": 0.6, "rev-vdW-DF2": 0.46, "RPBE": 0.11}, "agreement": "The slab's 2 methods with dispersion agree on the sign, and span 0.14 eV, or 23% of r²SCAN+rVV10's value. RPBE, without dispersion, has the same sign as r²SCAN+rVV10."}, {"quantity": "desorption energy from the lowest adsorbed product found", "definition": "The energy of the products apart less that of this adsorbed product. No barrier to it was searched for.", "eV": {"r²SCAN+rVV10": 5.3, "rev-vdW-DF2": 5.6, "RPBE": 4.59}, "agreement": "The slab's 2 methods with dispersion agree on the sign, and span 0.30 eV, or 6% of r²SCAN+rVV10's value. RPBE, without dispersion, has the same sign as r²SCAN+rVV10."}], "rate_constants": {"about": "log₁₀ of rates in s⁻¹ over one saddle at one site, by harmonic transition-state theory. Each takes its method's energies, and r²SCAN+rVV10's quantum vibrations of the atoms that the zero-point terms cover, with those under 50 cm⁻¹ raised to that. The spread is that of the methods with dispersion. It isn't the whole error, since tunnelling, other paths, anharmonic motion and the other atoms' entropy are left out. None is given where a barrier is too low for the theory, or from a molecule that the method binds by under 3kT. They haven't been checked against measurements, and aren't rates of growth or etching.", "tables": [{"of": "From the surface before the step over the saddle. The products lie above this saddle, so the whole step can be far slower.", "rates": [{"celsius": 25, "log10_per_second": {"r²SCAN+rVV10": -0.5, "rev-vdW-DF2": 0.3, "RPBE": 1.0}, "spread_in_decades": 0.8}, {"celsius": 250, "log10_per_second": {"r²SCAN+rVV10": 5.7, "rev-vdW-DF2": 6.1, "RPBE": 6.5}, "spread_in_decades": 0.4}, {"celsius": 600, "log10_per_second": {"r²SCAN+rVV10": 8.9, "rev-vdW-DF2": 9.2, "RPBE": 9.4}, "spread_in_decades": 0.3}]}, {"of": "Backwards from the path's end over the saddle.", "rates": [{"celsius": 25, "log10_per_second": {"r²SCAN+rVV10": 11.4, "rev-vdW-DF2": 11.0, "RPBE": 11.4}, "spread_in_decades": 0.4}, {"celsius": 250, "log10_per_second": {"r²SCAN+rVV10": null, "rev-vdW-DF2": 12.0, "RPBE": null}}]}]}, "notes": ["rev-vdW-DF2's values are less sure, since the program warned of the leaving gas (unconfirmed state).", "In rev-vdW-DF2 the atoms' moments differ much from r²SCAN+rVV10's in the surface before the step and the saddle.", "RPBE's values are less sure, since the program warned of the leaving gas (unconfirmed state).", "In RPBE the atoms' moments differ much from r²SCAN+rVV10's in the surface before the step and the saddle."], "states": {"about": "All of these are r²SCAN+rVV10's, unless a key names another method. An atom's number is its place in the cell, and a bonded neighbour is any atom within about 1.3 times the sum of the covalent radii, which at a saddle can be a mere contact. Energies count from the surface before the step, with any arriving gas far away. An imaginary wavenumber is from DFT's curvature along a direction that the optimiser's model gave, so its size is a lower limit. Atoms' moments are Hirshfeld's. Where a molecule has no bound empty level, its LUMO is a state of its box. A d band's centre is taken from 10 eV below the Fermi level to 5 eV above. The dipole is the whole cell's, and is positive where its positive end is on top.", "in_order": [{"state": "the surface before the step", "is": "a minimum", "energy_eV": 0.0, "lengths_Å": {"Ru65–O66": 5.42, "Ru56–O66": 1.99, "Ru57–O66": 1.99}, "bonded_neighbours_Å": {"Ru56": "O66 1.99, 9 Ru at 2.57 to 2.86", "Ru57": "O66 1.99, 9 Ru at 2.52 to 2.86", "Ru65": "Ru54 2.38, Ru59 2.38, Ru58 2.38", "O66": "Ru57 1.99, Ru60 1.99, Ru56 1.99"}, "bader_charges_e": {"Ru56": 0.23, "Ru57": 0.23, "Ru65": -0.04, "O66": -0.92}, "moments_muB": {"cell": 1.23, "Ru56": 0.01, "Ru57": -0.02, "Ru65": 0.95, "O66": 0.0}, "work_function_eV": 4.73, "d_band_centres_from_the_fermi_level_eV": {"Ru56": -1.78, "Ru57": -1.81, "Ru65": -1.52}, "dipole_e_Å": 0.24}, {"state": "the path's start", "is": "a minimum", "energy_eV": 0.42, "lengths_Å": {"Ru65–O66": 3.13, "Ru56–O66": 1.99, "Ru57–O66": 1.97}, "other_bonds_since_the_reactants": "Ru55–Ru65 and Ru60–Ru65 formed, and Ru54–Ru65 and Ru58–Ru65 parted"}, {"state": "the saddle", "is": "a saddle", "energy_eV": 0.85, "lengths_Å": {"Ru65–O66": 2.25, "Ru56–O66": 2.04, "Ru57–O66": 2.46}, "angles_deg": {"Ru56–O66–Ru65": 106, "Ru57–O66–Ru65": 142}, "imaginary_wavenumber_per_cm": 211, "bonded_neighbours_Å": {"Ru56": "O66 2.04, 9 Ru at 2.62 to 2.76", "Ru57": "9 Ru at 2.58 to 2.73", "Ru65": "O66 2.25, Ru55 2.33, Ru60 2.45, Ru59 2.49", "O66": "Ru60 1.99, Ru56 2.04, Ru65 2.25"}, "bader_charges_e": {"Ru56": 0.21, "Ru57": 0.07, "Ru65": 0.24, "O66": -0.94}, "moments_muB": {"cell": 1.38, "Ru56": -0.01, "Ru57": -0.05, "Ru65": 1.44, "O66": 0.01}, "work_function_eV": 4.76, "dipole_e_Å": 0.24, "other_bonds_since_the_reactants": "Ru55–Ru65 and Ru60–Ru65 formed, and Ru54–Ru65 and Ru58–Ru65 parted"}, {"state": "the path's end", "is": "a minimum", "energy_eV": 0.74, "lengths_Å": {"Ru65–O66": 1.98, "Ru56–O66": 2.13, "Ru57–O66": 2.91}, "bonded_neighbours_Å": {"Ru56": "O66 2.13, 9 Ru at 2.64 to 2.74", "Ru57": "9 Ru at 2.55 to 2.72", "Ru65": "O66 1.98, Ru55 2.27, Ru59 2.46, Ru60 2.51", "O66": "Ru65 1.98, Ru60 1.99, Ru56 2.13"}, "bader_charges_e": {"Ru56": 0.17, "Ru57": 0.0, "Ru65": 0.29, "O66": -0.91}, "moments_muB": {"cell": 0.27, "Ru56": -0.01, "Ru57": -0.01, "Ru65": 0.29, "O66": 0.01}, "work_function_eV": 4.84, "dipole_e_Å": 0.19, "other_bonds_since_the_reactants": "Ru55–Ru65 and Ru60–Ru65 formed, and Ru54–Ru65 and Ru58–Ru65 parted"}, {"state": "the surface after the step", "is": "a minimum", "bonded_neighbours_Å": {"Ru56": "9 Ru at 2.57 to 2.70", "Ru57": "9 Ru at 2.57 to 2.70"}, "bader_charges_e": {"Ru56": -0.06, "Ru57": -0.06}, "work_function_eV": 5.15, "dipole_e_Å": 0.02}, {"state": "the leaving gas", "is": "a molecule of RuO", "lengths_Å": {"Ru65–O66": 1.7}, "bonded_neighbours_Å": {"Ru65": "O66 1.70", "O66": "Ru65 1.70"}, "bader_charges_e": {"Ru65": 0.69, "O66": -0.69}, "moments_muB": {"molecule": 4.0, "Ru65": 3.35, "O66": 0.65}, "homo_lumo_gap_eV": {"r²SCAN+rVV10": 2.0}}]}, "structures": {"about": "Positions in Å of the reacting groups and the atoms that hold them, with the vacuum along +z. The minima and saddles are r²SCAN+rVV10's. The slab is periodic in its plane, so two bonded atoms may be printed a cell apart.", "the path's start": "Ru55 1.26 5.36 12.36; Ru56 -0.10 7.76 12.38; Ru57 1.35 10.22 12.37; Ru59 4.15 5.40 12.35; Ru60 2.74 7.80 12.42; Ru65 2.74 5.93 14.15; O66 1.27 8.63 13.53", "the saddle": "Ru55 1.22 5.35 12.34; Ru56 -0.02 7.76 12.39; Ru57 1.35 10.12 12.34; Ru59 4.12 5.41 12.39; Ru60 2.74 7.87 12.34; Ru65 2.49 6.19 14.11; O66 1.41 8.14 13.79", "the path's end": "Ru55 1.18 5.30 12.32; Ru56 0.04 7.78 12.40; Ru57 1.34 10.17 12.30; Ru59 4.13 5.40 12.39; Ru60 2.71 7.91 12.40; Ru65 2.44 6.05 14.06; O66 1.48 7.78 13.96"}, "notes_on_the_results": {"doubts": ["The program warned of the electronic state or energy of the lowest adsorbed product (density in vacuum).", "The program warned of the electronic state or energy of the leaving gas (unconfirmed state)."]}, "run_times": ["search for an adatom's site with the learned potential PET-MAD and D3(BJ), 2 runs (66 atoms): 219 to 416 s each on 16 vCPUs (AMD EPYC, Intel Xeon).", "r²SCAN+rVV10 relaxation, with the learned potential PET-MAD choosing the steps, 11 runs (64 to 66 atoms): 141 to 1,372 s each on 16 vCPUs (AMD EPYC, AMD EPYC 9755, Intel Xeon, Intel Xeon 6975P-C, Intel Xeon Platinum 8488C).", "r²SCAN+rVV10 single point, with a search for lower electronic states, 14 runs (64 to 66 atoms): 573 to 1,294 s each on 16 vCPUs (AMD EPYC, AMD EPYC 9755, Intel Xeon, Intel Xeon 6975P-C).", "r²SCAN+rVV10 relaxations of a molecule in the DFT code, from several shapes and spins (2 atoms): 1,247 s on 8 vCPUs (Intel Xeon).", "search for the step's paths with the learned potential PET-MAD and D3(BJ) (66 atoms): 279 s on 16 vCPUs (AMD EPYC).", "starts for a second search with the learned potential PET-MAD and D3(BJ) (66 atoms): 168 s on 8 vCPUs (AMD EPYC).", "searches for saddles and their ends with a learned potential, and not DFT, 6 runs (66 atoms): 10 to 77 s each on one shared H100.", "single points on a second search's paths with the learned potential PET-MAD and D3(BJ) (66 atoms): 46 s on 4 vCPUs (AMD EPYC).", "r²SCAN+rVV10 search for saddles and their ends in the DFT code, with the learned potential PET-MAD choosing the steps (66 atoms): 2,908 s on 16 vCPUs (AMD EPYC).", "r²SCAN+rVV10 relaxation of a molecule in the DFT code, with the learned potential PET-MAD choosing the steps, 2 runs (2 atoms): 73 to 77 s each on 8 vCPUs (AMD EPYC).", "r²SCAN+rVV10 single point of a molecule in the DFT code, with a search for lower electronic states, 2 runs (2 atoms): 66 to 67 s each on 8 vCPUs (AMD EPYC).", "rev-vdW-DF2 single point of a molecule in the DFT code, with a search for lower electronic states (2 atoms): 54 s on 8 vCPUs (AMD EPYC).", "RPBE single point of a molecule in the DFT code, with a search for lower electronic states (2 atoms): 30 s on 8 vCPUs (AMD EPYC).", "rev-vdW-DF2 single point, with a search for lower electronic states, 2 runs (66 atoms): 374 to 433 s each on 16 vCPUs (AMD EPYC 9755).", "RPBE single point, with a search for lower electronic states, 2 runs (66 atoms): 326 to 426 s each on 16 vCPUs (AMD EPYC 9755, Intel Xeon 6975P-C).", "rev-vdW-DF2 single points on 3 structures in the DFT code, with a search for lower electronic states (66 atoms): 859 s on 16 vCPUs (AMD EPYC).", "RPBE single points on 3 structures in the DFT code, with a search for lower electronic states (66 atoms): 832 s on 16 vCPUs (AMD EPYC).", "r²SCAN+rVV10 force constants by finite differences in the DFT code, 4 runs (64 to 66 atoms): 951 to 3,866 s each on 16 vCPUs (AMD EPYC, AMD EPYC 9755, Intel Xeon).", "r²SCAN+rVV10 force constants by finite differences in the DFT code (2 atoms): 135 s on 8 vCPUs (AMD EPYC).", "relaxations with a learned potential, and not DFT (66 atoms): 1 s on one shared H100.", "r²SCAN+rVV10 rough relaxation of a proposed saddle across its mode in the DFT code, with the learned potential PET-MAD choosing the steps, 2 runs (66 atoms): 772 to 890 s each on 16 vCPUs (AMD EPYC 9755).", "r²SCAN+rVV10 rough relaxation of a proposed minimum in the DFT code, with the learned potential PET-MAD choosing the steps (66 atoms): 867 s on 16 vCPUs (Intel Xeon)."]}